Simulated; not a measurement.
{"title": "Selective deposition: binding and first reactions of IiPr [1,3-diisopropylimidazol-2-ylidene] on methylated amorphous SiO₂ (a model of SiOCH), with 2.8 Si–CH₃ and 1.4 OH per nm²", "notation": "A star marks what is bound to the surface. ·H marks a molecule or ligand that has taken up a hydrogen.", "series": [{"series": "Selective deposition: IiPr [1,3-diisopropylimidazol-2-ylidene] on each surface", "what_changes": "the surface"}, {"series": "Selective deposition: each inhibitor on methylated amorphous SiO₂ (a model of SiOCH), with 2.8 Si–CH₃ and 1.4 OH per nm²", "what_changes": "the inhibitor"}], "method": {"slab": "The slab was cut from a glass that the learned potential PET-MAD-S 1.6 quenched from the melt, and that r²SCAN+rVV10 relaxed to zero stress. Its lower part is held, and the cut bonds there are capped with H or OH. That potential chose which silanols to condense, and CH₃ then took the place of four of the six OH that were left. One OH lies in the open, and the other is sheltered, on a Si that also bears a CH₃. r²SCAN+rVV10 relaxed that, and found none of a learned potential's annealed forms lower. For this record DFT relaxed all but the 34 held atoms of the slab's 109 (Si₂₉C₄H₂₀O₅₆), in a periodic cell of 12.05 by 12.04 Å at 91° (1.45 nm²) that is 35 Å high.", "dft": "Plane-wave PAW DFT, with a cutoff of 540 eV (around which the plane waves fade out), the Γ point alone, Gaussian smearing of 0.01 eV and a dipole correction. Each gas is one molecule in a box, at the same cutoff. Structures were converged on r²SCAN+rVV10's own forces, to 0.03 eV/Å unless a doubt says otherwise, by our optimiser, in which a learned potential only chooses the next point. Each energy is then a single point with a search for lower electronic states, magnetic ones included. The values in HSE06-D3(BJ), optB88-vdW, rev-vdW-DF2 and ωB97M-V are such single points on r²SCAN+rVV10's structures, and not those methods' own minima or saddles.", "search_for_poses": "Poses of the whole molecule were proposed by the learned potential PET-MAD-S 1.6.0 and another learned potential, from 240 starts and by brief heating. DFT relaxed 9 of the lowest. The bound state is the lowest that stayed whole, of those and of the reactions' own starts, and a lower one may exist.", "search_for_reactions": "The sorts of reaction were chosen by rule, from the molecule's groups and the face's sites. Each was searched with the potential PET-MAD (PET-MAD-S 1.6, learned from r²SCAN without spin), with D3(BJ) added, from many docked starts at a few sites of each kind and from the lowest poses, by climbing from half-made bonds and by driving them. A second search with a learned potential proposed further paths. DFT followed the likeliest paths of the likeliest sorts, going by their tops and by how firmly their products are held. A product is its own path's, and a lower one may lie at another site. No barrier was searched for between the gas, the bound state and a path's own start. A lower path, or another reaction altogether, may exist.", "warnings": "The optimiser's points go through the program's interface for dynamics, which can warn of a trajectory's energy whenever the search jumps to an unrelated structure. A real change of electronic state at a given structure shows against its single point, and is then listed as a doubt.", "states": "All of these are r²SCAN+rVV10's, unless a key names another method. An atom's number is its place in the cell, and a bonded neighbour is any atom within about 1.3 times the sum of the covalent radii, which at a saddle can be a mere contact. Energies count from the surface before the step, with any arriving gas far away. An imaginary wavenumber is from DFT's curvature along a direction that the optimiser's model gave, so its size is a lower limit. A slab's gap and edges are those of the whole thin slab at its k-points, surface states and underside included, so they aren't the material's own. Where a molecule has no bound empty level, its LUMO is a state of its box. The dipole is the whole cell's, and is positive where its positive end is on top. Positions are those of the molecule and the atoms that hold it, with the vacuum along +z."}, "known_errors": ["This method's transition states missed our check against measurements: r²SCAN+rVV10 put 18 of 19, mostly of small molecules on silicon and metals, lower against the gas than experiments do, and was off by 0.38 eV on average (76% of their mean size, or 3.7 decades in a rate at 250 °C), and rev-vdW-DF2 by 0.30 eV (59%). A second check judged r²SCAN+rVV10's mean errors by pass marks that we fixed beforehand. Its measurements are mostly of small molecules, and its desorptions mostly of weakly bound ones, near 200 K. The 55 free-energy barriers to desorption from metals were 22% off, mostly too high, which passes, but is no better than guessing one value for all (rev-vdW-DF2 was 30% off, mostly too low, and misses). Without Au and Ag r²SCAN+rVV10's error is 32%, which would miss. The 31 on bare oxides and graphite were 18% off, which passes (rev-vdW-DF2 was 29% off, and misses). The 20 prefactors of desorption were 1.5 decades off, mostly too high, which only just passes, but is no better than guessing one value for all. The 16 free-energy barriers to a first reaction on metals were 26% off, mostly too low, which misses (rev-vdW-DF2 was 26% off, mostly too low, and misses). The 14 free-energy barriers to a layer's decomposition on metals were 51% off, mostly too high, which misses, and is no better than guessing one value for all (rev-vdW-DF2 was 50% off, and misses). The worst was four times too high, in a perfect layer that left its fragments no free site, and 3 more layers gave no value. The 10 chances that a precursor reacts at a collision were 4.2 decades off, too high in 8, which misses, and is no better than guessing one value for all (rev-vdW-DF2 was 4.0 decades off, too high in 8, and misses). About half of those references are our estimates from the dose that saturates a face, whereas the calculation is for its best site. The 12 chances that H₂ or CH₄ reacts at a collision with a metal were 1.6 decades off, too high in 12, which passes (rev-vdW-DF2 was 1.0 decades off, too high in 10, and passes). The 43 full layers' densities were 27% off, which misses. On metals the outcome was right for 42 of 43 molecules that react on heating, and 18 of 27 that leave whole, which misses. Another 5 of its slowest cases hadn't ended. No rate was checked for a precursor of Mo, Ru or Hf, on a native oxide, or for any precursor on a layer.", "In r²SCAN+rVV10, 39 bound states moved by 0.02 eV on average (1% of the binding), and by 0.2 eV at most. The tops of 34 fastest reactions moved by 0.11 eV (11% of the barrier): four were lower by 0.1 to 0.5 eV, and three were higher, the worst by 0.8 and 1.2 eV. Once a slower reaction's top fell by 0.5 eV, which made it the fastest. Both searches share their potentials and their rules for sites, so they can miss the same path.", "Outside the rates, energies are electronic ones, extrapolated to no smearing, with no zero-point, thermal or entropy terms and no spin–orbit coupling. They hold for this slab and coverage, and the slab's size wasn't varied for this case.", "The face is one ideal slab, without steps, defects or impurities other than any that its description names, and it carries one such molecule in each cell.", "These are calculated steps on ideal slabs, and no forecast of whether or where a film grows, even where the methods agree. A rule that we built on such steps called 22 of 50 published cases of selective deposition rightly (44%), where always saying “no selectivity” gets 25.", "The SiOCH slab may not be in its lowest form. "], "doubts": ["This is one patch of 1.5 nm² of one glass, whose sites differ from each other and from other patches'. It has strained small rings, and hollows about 5 Å deep. Its methyls are all on top, where a real low-k film also has them inside, and often pores."], "binding": {"value": {"quantity": "adsorption energy, which is negative where it binds. With its sign turned it's the barrier to desorption, if none lies in the way of adsorption", "eV": {"r²SCAN+rVV10": -0.94, "HSE06-D3(BJ)": -1.01, "optB88-vdW": -1.13, "rev-vdW-DF2": -0.86, "ωB97M-V": -0.96}, "agreement": "The slab's 5 methods with dispersion agree on the sign, and span 0.27 eV, or 29% of r²SCAN+rVV10's value."}, "relaxed_poses_above_the_lowest_in_r²SCAN+rVV10_eV": "0.00 (it reacted), 0.00 (it reacted), 0.04 (it reacted), 0.08 (it reacted), 0.09 (it reacted), 0.09 (it reacted), 0.24 (it reacted), 0.62, 0.65. These are the relaxations' own energies, before any search for a lower magnetic state.", "held_by": "1 bond between its C and the face's Si", "shortest_distances_Å": {"its C to the face's Si": 1.98}, "states": {"the surface alone": {"bonded_neighbours_Å": {"Si75": "O73 1.61, O80 1.62, O64 1.62, O89 1.65", "O80": "Si75 1.62, Si79 1.66"}, "bader_charges_e": {"Si75": 3.35, "O80": -1.68}, "gap_eV": {"r²SCAN+rVV10": 6.29, "HSE06-D3(BJ)": 7.33}, "band_edges_from_the_vacuum_eV": {"r²SCAN+rVV10": {"highest_filled": -7.73, "lowest_empty": -1.43}, "HSE06-D3(BJ)": {"highest_filled": -8.57, "lowest_empty": -1.24}}, "dipole_e_Å": -0.13}, "the free molecule": {"bonded_neighbours_Å": {"N113": "C114 1.36, C120 1.38, C111 1.46", "C114": "N113 1.36, N115 1.36"}, "bader_charges_e": {"N113": -1.3, "C114": 0.79}, "homo_lumo_gap_eV": {"r²SCAN+rVV10": 4.77, "HSE06-D3(BJ)": 5.14}}, "the bound molecule": {"bonded_neighbours_Å": {"Si75": "O64 1.68, O73 1.68, O80 1.70, O89 1.73, C114 1.98", "O80": "Si79 1.60, Si75 1.70", "N113": "C114 1.35, C120 1.38, C111 1.48", "C114": "N115 1.35, N113 1.35, Si75 1.98"}, "bader_charges_e": {"Si75": 3.32, "O80": -1.67, "N113": -1.28, "C114": 0.62, "sum over the atoms from the gas": 0.09}, "gap_eV": {"r²SCAN+rVV10": 5.44, "HSE06-D3(BJ)": 5.93}, "dipole_e_Å": 0.89}}, "vibrations": {"method": "r²SCAN+rVV10, harmonic, with imaginary wavenumbers written as negative", "moving_atoms": "C9H16N2Si", "zero_point_energy_less_the_reactants_eV": 0.08, "wavenumbers_per_cm": [3294, 3274, 3149, 3144, 3130, 3128, 3115, 3109, 3102, 3093, 3090, 3085, 3029, 3025, 3023, 3020, 1592, 1498, 1497, 1495, 1494, 1483, 1474, 1471, 1467, 1458, 1451, 1416, 1409, 1406, 1387, 1382, 1366, 1343, 1325, 1317, 1311, 1211, 1195, 1191, 1153, 1142, 1140, 1103, 1082, 1055, 1019, 957, 951, 936, 935, 897, 895, 829, 746, 710, 676, 664, 639, 633, 596, 554, 525, 457, 447, 439, 370, 319, 287, 279, 269, 247, 232, 220, 200, 156, 133, 120, 111, 84, 62, 52, 50, 31]}, "positions_Å": "O64 -0.13 9.32 13.86; O73 2.17 9.57 14.59; Si75 0.94 8.45 14.83; Si79 -1.00 6.21 14.77; O80 -0.29 7.46 15.47; O89 1.72 7.12 14.05; C110 -1.49 10.88 18.02; C111 -1.12 9.55 17.37; C112 -2.03 8.43 17.86; N113 0.29 9.22 17.65; C114 1.21 8.81 16.76; N115 2.34 8.59 17.47; C116 3.56 7.96 16.95; C117 4.79 8.60 17.56; C118 3.49 6.45 17.20; C119 2.12 8.84 18.81; C120 0.83 9.25 18.92; H121 -2.47 11.19 17.66; H122 -0.78 11.66 17.74; H123 -1.54 10.80 19.11; H124 -1.20 9.64 16.29; H125 -1.99 8.36 18.95; H126 -3.06 8.65 17.57; H127 -1.74 7.48 17.42; H128 3.55 8.15 15.88; H129 5.68 8.21 17.06; H130 4.89 8.37 18.62; H131 4.77 9.68 17.42; H132 3.42 6.24 18.27; H133 2.62 6.03 16.70; H134 4.38 5.97 16.80; H135 2.88 8.72 19.56; H136 0.27 9.57 19.78"}, "reactions": [{"sort": "protonation of its carbene by the face's O–H", "equation": "O–H* + IiPr → O* and (IiPr·H)*", "reacting_bonds": {"where_the_path's_search_began": "at an OH bonded to one Si, with that group's own hydrogen", "bonds_to_form": ["H107–C114"], "bonds_to_break": ["O106–H107"]}, "outcome": "No barrier was found along this path. DFT followed it downhill to the reacted state. It starts 0.20 eV below the reactants apart, with the gas's nearest atom 2.7 Å from one of the surface's.", "clusters": "A value “on a cluster” is the slab's in ωB97M-V, plus the named method's less ωB97M-V's on C9H20N2OSi, which is cut from each structure around the reacting atoms, with H on its 3 cut bonds. A gas is its own cluster. Those runs are the DFT code's, all-electron and scalar-relativistic, with the functionals in x2c-TZVPPall with added diffuse functions, and with no counterpoise correction. CCSD(T) is on restricted Hartree–Fock orbitals, with a frozen core and frozen natural orbitals, in x2c-TZVPPall, and MP2 adds the step to x2c-QZVPPall with diffuse functions, without extrapolating. Whatever the cluster leaves out, such as most of a molecule's binding by dispersion, stays the hybrid's. As a test of the cut, the change from r²SCAN+rVV10 to ωB97M-V in the reaction energy differs by 0.15 eV between cluster and slab, or 10% of that value.", "values": [{"quantity": "reaction energy with all the products on the surface, from the reactants apart", "eV": {"r²SCAN+rVV10": -1.57, "CCSD(T) on a cluster": -1.56, "HSE06-D3(BJ)": -1.64, "optB88-vdW": -1.92, "rev-vdW-DF2": -1.55, "ωB97M-V": -1.56}, "agreement": "The slab's 5 methods with dispersion agree on the sign, and span 0.37 eV, or 24% of r²SCAN+rVV10's value."}], "states": [{"state": "the path's start", "is": "no minimum, but the point from which DFT's free relaxation began, as the potential's search placed it", "energy_eV": -0.2, "lengths_Å": {"H107–C114": 4.01, "O106–H107": 0.96}}, {"state": "the path's end", "is": "a minimum", "energy_eV": -1.57, "lengths_Å": {"H107–C114": 1.12, "O106–H107": 1.64}, "bonded_neighbours_Å": {"O106": "Si71 1.55", "H107": "C114 1.12", "C114": "H107 1.12, N113 1.34, N115 1.34"}, "bader_charges_e": {"O106": -1.6, "H107": 0.35, "C114": 0.98, "sum over the atoms from the gas": 0.53}, "gap_eV": {"r²SCAN+rVV10": 4.39, "HSE06-D3(BJ)": 5.46}, "dipole_e_Å": 0.46}], "positions_Å": {"the path's end": "Si71 10.43 0.68 14.59; O106 11.30 0.83 15.87; H107 12.89 1.18 16.05; C110 16.06 3.15 14.56; C111 15.01 3.17 15.65; C112 15.25 4.31 16.63; N113 14.99 1.89 16.39; C114 13.93 1.07 16.46; N115 14.28 0.03 17.23; C116 13.33 -1.05 17.59; C117 14.07 -2.27 18.08; C118 12.34 -0.51 18.62; C119 15.58 0.19 17.65; C120 16.03 1.36 17.12; H121 15.96 4.04 13.94; H122 15.96 2.27 13.92; H123 17.06 3.14 14.99; H124 14.01 3.25 15.22; H125 16.25 4.24 17.07; H126 15.19 5.26 16.10; H127 14.52 4.32 17.44; H128 12.78 -1.27 16.67; H129 13.36 -3.09 18.18; H130 14.52 -2.10 19.06; H131 14.84 -2.58 17.37; H132 12.85 -0.18 19.52; H133 11.76 0.31 18.18; H134 11.64 -1.31 18.89; H135 16.09 -0.54 18.24; H136 17.00 1.82 17.16"}}], "rates": {"about": "Rates are by transition-state theory, from each named method's energies on r²SCAN+rVV10's structures, with a value for each temperature. The spread is the range of the methods' logarithms. rev-vdW-DF2 and optB88-vdW are close kin, so their agreement shows little. Gases are ideal, with their translation, rigid rotation, symmetry number and spin. Calculated vibrations are r²SCAN+rVV10's harmonic ones, of the whole molecule and of the surface's light atoms that it engages. A small imaginary one counts as real, and any under 50 cm⁻¹ is raised to that. Every site is taken to cover 0.2 nm², to match the calculated one, to ignore its neighbours and to trap each molecule that strikes it while it's empty. Desorption follows from that by detailed balance. “At once” marks a constant over kT/h, about 10¹³ s⁻¹, where this theory fails and no spread is given. A reaction's rate is how fast an unreacted site is converted for good, if that were its only reaction. A product can fall back until its by-product leaves, or until a further step uses it up, which is assumed to take a second. Only the time that a site spends unreacted is counted, so a rate can exceed that step's. A reaction with no barrier, whose product lies below the bound molecule, is taken straight from the gas, with no wait as that molecule, so its rate is an upper limit. The rate includes the wait for a molecule, so it can't exceed the collisions, and methods that all reach that limit may still differ on the barrier. Tunnelling, other conformers and a weakly bound molecule's free gliding are left out, so the spread isn't the whole error. These are single steps on an ideal face, and not rates of growth.", "celsius": [150, 250, 350, 450], "gas_pressure_Pa": 10, "log10_collisions_with_a_site_per_second": [4.3, 4.3, 4.2, 4.2], "the_whole_molecule": {"vibrations": "calculated", "entropy_of_adsorption_J_per_mol_K_at_250_C_and_1_bar": -202, "desorption": {"log10_prefactor_per_second_at_250_C": 18.6, "arrhenius_activation_energy_eV_at_250_C": {"r²SCAN+rVV10": 0.8, "rev-vdW-DF2": 0.72, "optB88-vdW": 0.99, "HSE06-D3(BJ)": 0.86, "ωB97M-V": 0.82}, "log10_rate_constant_per_second": {"r²SCAN+rVV10": [9.1, 10.9, 12.1, 13.0], "rev-vdW-DF2": [10.0, 11.7, 12.8, "at once"], "optB88-vdW": [6.8, 9.0, 10.6, 11.6], "HSE06-D3(BJ)": [8.3, 10.3, 11.6, 12.5], "ωB97M-V": [8.8, 10.7, 12.0, 12.8], "spread": [3.2, 2.7, 2.2, null]}}, "log10_share_of_sites_taken_if_it_did_not_react": {"r²SCAN+rVV10": [-4.8, -6.6, -7.9, -8.8], "rev-vdW-DF2": [-5.7, -7.4, -8.5, -9.3], "optB88-vdW": [-2.5, -4.8, -6.3, -7.4], "HSE06-D3(BJ)": [-3.9, -6.0, -7.3, -8.3], "ωB97M-V": [-4.5, -6.5, -7.7, -8.6], "spread": [3.2, 2.6, 2.2, 1.9]}}, "reactions": [{"equation": "O–H* + IiPr → O* and (IiPr·H)*", "note": "No barrier was found on the path to its product. By r²SCAN+rVV10 at 150 °C its product mostly falls back, so its rate rests on the assumed further step, and would be higher if that is quicker.", "vibrations": "calculated", "log10_rate_of_first_reaching_its_product_per_site_per_second": {"r²SCAN+rVV10": [4.3, 4.3, 4.2, 4.2], "rev-vdW-DF2": [4.3, 4.3, 4.2, 4.2], "optB88-vdW": [4.3, 4.3, 4.2, 4.2], "HSE06-D3(BJ)": [4.3, 4.3, 4.2, 4.2], "ωB97M-V": [4.3, 4.3, 4.2, 4.2], "spread": [0.0, 0.0, 0.0, 0.0]}, "log10_rate_per_site_per_second": {"r²SCAN+rVV10": [2.3, -1.0, -3.3, -4.9], "rev-vdW-DF2": [2.1, -1.2, -3.4, -5.0], "optB88-vdW": [4.3, 2.3, -0.5, -2.5], "HSE06-D3(BJ)": [3.1, -0.3, -2.7, -4.4], "ωB97M-V": [2.2, -1.1, -3.3, -4.9], "spread": [2.2, 3.5, 2.9, 2.5]}}]}, "run_times": ["placing of the adsorbate's starts, by geometry alone: 7 s on 4 vCPUs (AMD EPYC).", "relaxations with a learned potential, and not DFT, 2 runs (136 atoms): 1 to 78 s each on one shared H100.", "anneals by molecular dynamics, and relaxations with a learned potential, and not DFT, 2 runs (136 atoms): 54 to 65 s each on one shared H100.", "search for poses with the learned potential PET-MAD-S 1.6.0 and D3 (136 atoms): 2,077 s on 16 vCPUs (AMD EPYC).", "r²SCAN+rVV10 relaxation, with the learned potential PET-MAD choosing the steps, 13 runs (109 to 136 atoms): 38 to 384 s each on 16 vCPUs (AMD EPYC, Intel Xeon).", "r²SCAN+rVV10 single point, with a search for lower electronic states, 7 runs (109 to 136 atoms): 52 to 212 s each on 16 vCPUs (AMD EPYC, Intel Xeon).", "r²SCAN+rVV10 relaxation of a molecule in the DFT code, with the learned potential PET-MAD choosing the steps (27 atoms): 94 s on 8 vCPUs (Intel Xeon).", "r²SCAN+rVV10 single point of a molecule in the DFT code, with a search for lower electronic states (27 atoms): 57 s on 8 vCPUs (Intel Xeon).", "search for the step's paths with the learned potential PET-MAD and D3(BJ) (136 atoms): 2,155 s on 16 vCPUs (AMD EPYC).", "first guesses at the step's saddles with the learned potential PET-MAD and D3(BJ) (136 atoms): 570 s on 16 vCPUs (AMD EPYC).", "searches for saddles and their ends with a learned potential, and not DFT, 3 runs (136 atoms): 15 to 46 s each on one shared H100.", "turning groups about their bonds, with no energies: 4 s on 4 vCPUs (AMD EPYC).", "checks of the proposed structures with the learned potential PET-MAD and D3(BJ) (136 atoms): 194 s on 8 vCPUs (AMD EPYC).", "r²SCAN+rVV10 search for saddles and their ends in the DFT code, with the learned potential PET-MAD choosing the steps (136 atoms): 1,396 s on 32 vCPUs (Intel Xeon).", "rev-vdW-DF2 single point of a molecule in the DFT code, with a search for lower electronic states (27 atoms): 31 s on 8 vCPUs (AMD EPYC).", "optB88-vdW single point of a molecule in the DFT code, with a search for lower electronic states (27 atoms): 30 s on 8 vCPUs (AMD EPYC).", "HSE06-D3(BJ) single point of a molecule in the DFT code, with a search for lower electronic states (27 atoms): 32 s on 16 vCPUs (AMD EPYC).", "ωB97M-V single point of a molecule in the DFT code, with a search for lower electronic states (27 atoms): 160 s on 16 vCPUs (Intel Xeon).", "rev-vdW-DF2 single point, with a search for lower electronic states, 3 runs (109 to 136 atoms): 49 to 58 s each on 16 vCPUs (AMD EPYC).", "optB88-vdW single point, with a search for lower electronic states, 3 runs (109 to 136 atoms): 37 to 140 s each on 16 vCPUs (AMD EPYC, Intel Xeon).", "HSE06-D3(BJ) single point, with a search for lower electronic states (109 atoms): 16 s on one H200.", "ωB97M-V single point, with a search for lower electronic states (109 atoms): 30 s on one H200.", "HSE06-D3(BJ) single point, with a search for lower electronic states, 2 runs (136 atoms): 184 to 481 s each on 16 vCPUs (AMD EPYC, Intel Xeon).", "ωB97M-V single point, with a search for lower electronic states, 2 runs (136 atoms): 500 to 1,304 s each on 16 vCPUs (AMD EPYC, Intel Xeon).", "r²SCAN+rVV10 force constants by finite differences in the DFT code, 7 runs (109 to 136 atoms): 67 to 3,058 s each on 16 vCPUs (AMD EPYC, Intel Xeon).", "r²SCAN+rVV10 force constants by finite differences in the DFT code (27 atoms): 1,190 s on 8 vCPUs (AMD EPYC).", "single points of a molecule or a capped cluster in HSE06-D3(BJ), ωB97M-V, r²SCAN+rVV10, in a triple-zeta basis, in the DFT code, 3 runs (6 to 33 atoms): 6 to 30 s each on 8 vCPUs (AMD EPYC).", "CCSD(T) of a molecule or a capped cluster in a triple-zeta basis, with MP2 in a quadruple-zeta one, in the DFT code (6 atoms): 9 s on 8 vCPUs (AMD EPYC).", "CCSD(T) of a molecule or a capped cluster in a triple-zeta basis, with MP2 in a quadruple-zeta one, in the DFT code, 2 runs (27 to 33 atoms): 148 to 577 s each on 32 vCPUs (Intel Xeon)."]}